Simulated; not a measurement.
{"formula": "Rb5ClF4", "space_group": "C2/m", "property": "electric field gradients and quadrupole couplings", "method": {"name": "r²SCAN+rVV10", "program": "dft", "known_error": "In our tests on 74 crystals, 83 quadrupole couplings of various elements lay typically 10% from the measured ones, and within 25% four times in five, though small ones can be far off."}, "notes": ["The gradients are for atoms at rest. Vzz is the tensor's principal value of largest size. A coupling is the size of eQVzz/h, for the isotope's tabulated quadrupole moment Q (Stone, IAEA, INDC(NDS)-0833, 2021). A site's number counts its element's sites in the structure's order.", "The remaining notes are on the crystal's structure and ground state.", "The gap of a halide in r²SCAN+rVV10 is typically 25 to 35% too narrow, by our tests."], "caution": "Some of these results are doubtful; see the notes after them.", "structure": {"cell": {"a": 13.457, "b": 4.077, "c": 10.074, "beta": 119.17}, "sites": [["Rb", "2a", 0, 0, 0], ["Rb", "4i", 0.2076, 0, 0.8233], ["Rb", "4i", 0.3836, 0, 0.6198], ["Cl", "2c", 0, 0, 0.5], ["F", "4i", 0.2033, 0, 0.2848], ["F", "4i", 0.4073, 0, 0.1004]], "relaxed_in": "r²SCAN+rVV10", "starting_structure": "a calculated one from the Alexandria database"}, "values": {"sites": {"Rb1": {"Vzz_1e21_V_per_m2": -1.08, "asymmetry": 0.35, "isotope": "87Rb", "quadrupole_coupling_size_MHz": 3.49, "highest_NQR_line_MHz": 1.78}, "Rb2": {"Vzz_1e21_V_per_m2": -2.03, "asymmetry": 0.99, "isotope": "87Rb", "quadrupole_coupling_size_MHz": 6.55, "highest_NQR_line_MHz": 3.77}, "Rb3": {"Vzz_1e21_V_per_m2": 3.49, "asymmetry": 0.46, "isotope": "87Rb", "quadrupole_coupling_size_MHz": 11.3, "highest_NQR_line_MHz": 5.83}, "Cl": {"Vzz_1e21_V_per_m2": 1.13, "asymmetry": 0.62, "Vzz_axis": "at 87° to its shortest bond (to Rb)", "isotope": "35Cl", "quadrupole_coupling_size_MHz": 2.23, "highest_NQR_line_MHz": 1.18}, "F1": {"Vzz_1e21_V_per_m2": 0.63, "asymmetry": 0.11}, "F2": {"Vzz_1e21_V_per_m2": -0.26, "asymmetry": 0.37}}}, "ground_state": {"method": "r²SCAN+rVV10", "program": "dft", "energy_above_hull_meV_per_atom": 33, "magnetic_order": "none"}, "notes_on_the_results": {"notes": ["By Löwdin's projections, Cl's p orbital along the axis of Vzz holds 1.93 electrons, and the two across it 1.94 each on average. These counts move charge from anions to cations, so they compare only between sites with like neighbours, and to about 0.03 electron. In our tests an imbalance of under 0.2 electron followed the gradient poorly.", "Where the asymmetry is near 1, Vzz's sign and axis say little."]}, "run_times": {"this_property": ["r²SCAN+rVV10 single point with electric field gradients (10 atoms, 144 k-points): 30 s on 4 vCPUs (Intel Xeon).", "r²SCAN+rVV10 single point (10 atoms, 144 k-points): 21 s on 4 vCPUs (AMD EPYC).", "Together these used 3.4 vCPU-minutes."]}}